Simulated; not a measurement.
{"material": "Ir(001) on WO₃(001) (monoclinic tungsten trioxide structure)", "family": "metal films on oxides and halides", "design": {"metal": "Ir(001)", "substrate": "WO3(001)"}, "interface": "Ir(001) on WO₃(001) (monoclinic tungsten trioxide structure)", "metal_structure": "fcc", "model": "A clean film on a clean face, at 0 K. It is strained to a common cell with at least six of its atoms to a layer, and never to a smaller one or a multiple of that, even where the two lattices match, so it usually meets the face at many different sites. The work of adhesion is the work to part them, or twice the metal's surface energy if that is less. The contact angle follows from it by the Young–Dupré equation.", "method": "r²SCAN+rVV10 with PAW at 450 eV, in the DFT code. The learned potential PET-MAD searched for the face's reconstruction and the film's placing, and DFT relaxed the lowest that it found, with the ceramic's lower half held and the film's outer layers rigid. There is no dipole correction. Each material's crystal and surface energy, and an insulator's band edges, were calculated once beforehand, and aren't among this design's timed runs.", "check_against_measurements": {"summary": "The work of adhesion was compared with published wetting, mostly read at second hand (Harding 1970, Ogino 1973, Li 1992, Gladkikh 2015, and others). Nearly all is of liquid drops, whose works were divided by 0.78, the median ratio of the liquids' measured tensions to the calculated surface energies. On 46 pairs, changes were 0.73 J/m² off, against 0.84 for predicting none, but changes of substrate alone were no better than predicting none, and Fe, Co and Ni on silica came out about 1 J/m² too low. So the least change is supported only for a change of metal. A single contact angle, fitted to all pairs, does better, at 0.60. Pairs that reacted in the laboratory were left out, though some are allowed here, such as Ti on MgO. The angle was not scored, and the height and the barrier are unchecked. Three pairs that were found later, on Y₂O₃ and BaTiO₃, were missed by 0.4 to 0.6 J/m², and leave those figures nearly as they are. Only 16 of the listed crystals were compared, so the rest are unchecked, as are films of Sb, Bi and compounds.", "properties": {"work of adhesion": {"bar": "missed, with an error in a change of 0.73 J/m² where at most 0.45 was allowed, and 73% of signs right where 80% were needed", "least_change_taken_as_resolved": "0.8 J/m²"}}, "failed": {"a work of adhesion's change between two substrates": "an error in a change of 0.68 J/m², against a bar of 0.45 and 0.60 for predicting no change"}}, "known_limit": "The work to part is the strained film's, while the metal's surface energy is the unstrained one. The contact angle, the cap on the work of adhesion and any interface energy therefore mix the two, and may be biased where the strain changes the film's area by over 5%, as it does in this cell. The size of that bias wasn't calculated.", "warnings": ["A barrier below about 1 eV may be no barrier at all, since r²SCAN's Fermi level stops near its own conduction edge, which lies up to 0.8 eV below HSE06's.", "There is no Hubbard U, and no spin unless the metal is a magnet, so electrons that pass to the oxide's cations are poorly described."], "work_of_adhesion_J_per_m2": 0.86, "work_to_part_J_per_m2": 0.86, "work_to_part_before_sides_relax_J_per_m2": 1.08, "work_to_part_by_PET_MAD_J_per_m2": 0.38, "given_back_as_sides_relax_J_per_m2": {"film": 0.04, "ceramic": 0.18}, "contact_angle_degrees": 139, "metal_surface_energy_J_per_m2": 3.55, "ceramic_surface_energy_mean_of_both_faces_J_per_m2": 0.64, "first_layer_above_highest_ceramic_atom_angstrom": 2.03, "first_layer_to_nearest_ceramic_atom": {"Ir–O": {"least_angstrom": 1.97, "mean_angstrom": 3.14, "film_atoms": 8, "film_atoms_near_the_least": 2, "near_means_within_angstrom": 0.35}, "Ir–W": {"least_angstrom": 3.69, "mean_angstrom": 4.28, "film_atoms": 8, "film_atoms_near_the_least": 2, "near_means_within_angstrom": 0.35}}, "in_the_top_angstrom_of_a_cell_of_the_bare_face": "2 O", "area_angstrom2": 54.1, "film_principal_strains": [-0.0308, -0.0511], "angle_as_laid_between_film_shortest_in_plane_bond_and_face_shortest_repeat_degrees": 45.6, "k_mesh": [4, 4, 1], "electron_barrier_with_HSE06_edges_eV": 0.35, "ceramic_HSE06_gap_on_its_mesh_eV": 3.1, "barrier_range_over_the_middle_atoms_eV": 0.35, "barrier_definition": "The bulk's HSE06 conduction edge, lined up on the electrostatic potential at the slab's middle atoms, less the slab's r²SCAN+rVV10 Fermi level. The range is the span of those atoms' line-ups. That span is between single sites of a thin, relaxed slab, and isn't the mean's error. In 173 test designs the innermost atoms alone moved the mean by at most about 0.25 eV.", "bulk_HSE06_and_r2SCAN_edges_seconds_on_16_CPUs": 1172, "crystals": ["WO₃ is indexed in P21/c, with a = 7.277 Å, b = 7.432 Å, c = 10.402 Å, β = 132.9°, as DFT relaxed it. It started from the Crystallography Open Database's entry 2106382, which PET-MAD relaxed first."], "structure_relaxed_by_PET_MAD": {"cell_angstrom": [[7.277, 0.0, 0.0], [0.0, 7.432, 0.0], [0.0, 0.0, 34.748]], "elements": ["O", "O", "O", "O", "O", "W", "W", "O", "O", "W", "W", "O", "O", "O", "O", "O", "O", "O", "O", "O", "O", "W", "W", "O", "O", "W", "W", "O", "O", "O", "O", "O", "O", "O", "O", "O", "O", "W", "W", "O", "O", "W", "W", "O", "O", "O", "O", "O", "O", "O", "O", "O", "O", "W", "W", "O", "O", "W", "W", "O", "O", "O", "O", "O", "Ir", "Ir", "Ir", "Ir", "Ir", "Ir", "Ir", "Ir", "Ir", "Ir", "Ir", "Ir", "Ir", "Ir", "Ir", "Ir", "Ir", "Ir", "Ir", "Ir", "Ir", "Ir", "Ir", "Ir", "Ir", "Ir", "Ir", "Ir", "Ir", "Ir", "Ir", "Ir"], "positions_angstrom": [[2.496, 3.862, 5.516], [5.544, 0.292, 5.5], [6.014, 5.604, 7.262], [0.443, 0.199, 7.166], [0.349, 3.53, 7.195], [5.916, 3.893, 7.898], [2.147, 7.356, 7.901], [2.436, 1.771, 7.266], [1.993, 5.554, 7.687], [2.249, 3.606, 7.164], [5.81, 0.164, 7.158], [4.001, 7.247, 7.718], [4.058, 3.915, 7.767], [5.695, 1.956, 7.661], [6.216, 4.09, 9.584], [1.895, 0.189, 9.588], [6.154, 7.292, 9.467], [1.942, 3.378, 9.484], [2.492, 5.518, 11.187], [4.108, 3.466, 11.165], [4.07, 0.284, 11.188], [2.287, 7.246, 11.736], [5.888, 3.876, 11.767], [6.212, 1.935, 11.24], [5.605, 5.664, 11.728], [5.929, 0.155, 11.164], [2.243, 3.537, 11.184], [0.48, 4.001, 11.773], [0.415, 7.172, 11.783], [2.046, 1.812, 11.741], [2.609, 7.055, 13.41], [5.633, 3.508, 13.427], [2.61, 3.924, 13.506], [5.634, 0.377, 13.523], [6.174, 5.585, 15.233], [0.564, 0.212, 15.154], [0.47, 3.43, 15.162], [5.966, 3.855, 15.732], [2.343, 7.259, 15.744], [2.613, 1.751, 15.226], [2.052, 5.486, 15.683], [2.326, 3.542, 15.149], [5.98, 0.16, 15.179], [4.18, 7.14, 15.746], [4.126, 3.917, 15.772], [5.774, 1.879, 15.754], [6.265, 3.974, 17.478], [2.11, 0.1, 17.484], [6.356, 7.208, 17.335], [2.015, 3.368, 17.332], [2.583, 5.478, 19.207], [4.177, 3.47, 19.186], [4.244, 0.2, 19.198], [2.413, 7.289, 19.598], [6.009, 3.779, 19.602], [6.28, 1.847, 19.237], [5.779, 5.623, 19.588], [6.093, 0.028, 19.012], [2.319, 3.553, 19.011], [0.629, 3.931, 19.709], [0.515, 7.18, 19.735], [2.19, 1.821, 19.615], [2.634, 7.177, 21.343], [5.837, 3.554, 21.343], [7.89, 5.344, 23.433], [6.083, 3.486, 23.335], [7.886, 9.061, 23.43], [6.064, 7.2, 23.419], [4.248, 5.346, 23.451], [9.713, 3.486, 23.42], [4.252, 9.06, 23.447], [9.689, 7.209, 23.333], [9.705, 5.344, 25.347], [7.874, 3.486, 25.329], [9.705, 9.057, 25.342], [7.899, 7.202, 25.33], [6.07, 5.343, 25.344], [4.251, 3.486, 25.345], [6.07, 9.062, 25.343], [4.247, 7.203, 25.345], [7.887, 5.344, 27.331], [6.068, 3.486, 27.331], [7.887, 9.06, 27.331], [6.068, 7.202, 27.331], [4.249, 5.344, 27.331], [9.706, 3.486, 27.331], [4.249, 9.06, 27.331], [9.706, 7.202, 27.331], [9.706, 5.344, 29.248], [7.887, 3.486, 29.248], [9.706, 9.06, 29.248], [7.887, 7.202, 29.248], [6.068, 5.344, 29.248], [4.249, 3.486, 29.248], [6.068, 9.06, 29.248], [4.249, 7.202, 29.248]]}, "structure_relaxed_by_DFT": {"cell_angstrom": [[7.277, 0.0, 0.0], [0.0, 7.432, 0.0], [0.0, 0.0, 34.748]], "elements": ["O", "O", "O", "O", "O", "W", "W", "O", "O", "W", "W", "O", "O", "O", "O", "O", "O", "O", "O", "O", "O", "W", "W", "O", "O", "W", "W", "O", "O", "O", "O", "O", "O", "O", "O", "O", "O", "W", "W", "O", "O", "W", "W", "O", "O", "O", "O", "O", "O", "O", "O", "O", "O", "W", "W", "O", "O", "W", "W", "O", "O", "O", "O", "O", "Ir", "Ir", "Ir", "Ir", "Ir", "Ir", "Ir", "Ir", "Ir", "Ir", "Ir", "Ir", "Ir", "Ir", "Ir", "Ir", "Ir", "Ir", "Ir", "Ir", "Ir", "Ir", "Ir", "Ir", "Ir", "Ir", "Ir", "Ir", "Ir", "Ir", "Ir", "Ir"], "positions_angstrom": [[2.496, 3.862, 5.516], [5.544, 0.292, 5.5], [6.014, 5.604, 7.262], [0.443, 0.199, 7.166], [0.349, 3.53, 7.195], [5.916, 3.893, 7.898], [2.147, 7.356, 7.901], [2.436, 1.771, 7.266], [1.993, 5.554, 7.687], [2.249, 3.606, 7.164], [5.81, 0.164, 7.158], [4.001, 7.247, 7.718], [4.058, 3.915, 7.767], [5.695, 1.956, 7.661], [6.216, 4.09, 9.584], [1.895, 0.189, 9.588], [6.154, 7.292, 9.467], [1.942, 3.378, 9.484], [2.492, 5.518, 11.187], [4.108, 3.466, 11.165], [4.07, 0.284, 11.188], [2.287, 7.246, 11.736], [5.888, 3.876, 11.767], [6.212, 1.935, 11.24], [5.605, 5.664, 11.728], [5.929, 0.155, 11.164], [2.243, 3.537, 11.184], [0.48, 4.001, 11.773], [0.415, 7.172, 11.783], [2.046, 1.812, 11.741], [2.609, 7.055, 13.41], [5.633, 3.508, 13.427], [2.61, 3.924, 13.506], [5.634, 0.377, 13.523], [6.197, 5.603, 15.202], [0.558, 0.263, 15.144], [0.48, 3.434, 15.151], [5.992, 3.859, 15.734], [2.317, 7.296, 15.751], [2.635, 1.773, 15.222], [2.034, 5.514, 15.668], [2.348, 3.573, 15.165], [5.961, 0.157, 15.19], [4.166, 7.15, 15.738], [4.137, 3.969, 15.759], [5.752, 1.904, 15.739], [6.292, 3.997, 17.466], [2.09, 0.14, 17.481], [6.349, 7.22, 17.316], [2.031, 3.402, 17.319], [2.604, 5.509, 19.194], [4.188, 3.469, 19.169], [4.243, 0.239, 19.19], [2.412, 7.348, 19.601], [6.02, 3.763, 19.599], [6.298, 1.858, 19.226], [5.771, 5.629, 19.565], [6.089, 0.017, 19.006], [2.334, 3.609, 19.005], [0.628, 3.964, 19.691], [0.523, 7.186, 19.714], [2.179, 1.852, 19.613], [2.622, 7.208, 21.336], [5.854, 3.559, 21.333], [7.889, 5.348, 23.393], [6.073, 3.491, 23.292], [7.882, 9.066, 23.39], [6.064, 7.204, 23.365], [4.243, 5.349, 23.411], [9.708, 3.488, 23.365], [4.251, 9.064, 23.408], [9.696, 7.212, 23.292], [9.704, 5.348, 25.297], [7.875, 3.489, 25.282], [9.703, 9.061, 25.293], [7.896, 7.205, 25.281], [6.068, 5.347, 25.295], [4.248, 3.489, 25.293], [6.068, 9.066, 25.294], [4.247, 7.206, 25.294], [7.886, 5.347, 27.298], [6.067, 3.489, 27.298], [7.886, 9.064, 27.298], [6.067, 7.205, 27.298], [4.248, 5.347, 27.298], [9.705, 3.489, 27.298], [4.248, 9.064, 27.298], [9.705, 7.205, 27.298], [9.705, 5.347, 29.216], [7.886, 3.489, 29.216], [9.705, 9.064, 29.216], [7.886, 7.205, 29.216], [6.067, 5.347, 29.216], [4.248, 3.489, 29.216], [6.067, 9.064, 29.216], [4.248, 7.205, 29.216]]}, "run_times": ["search of a film's placings with PET-MAD (96 atoms): 102 s on 16 vCPUs (AMD EPYC).", "r²SCAN+rVV10 relaxation of a slab, 5 runs (32 to 96 atoms): 32 to 308 s each on 16 vCPUs (AMD EPYC, Intel Xeon).", "r²SCAN+rVV10 levels of a slab (96 atoms): 72 s on 16 vCPUs (AMD EPYC)."]}